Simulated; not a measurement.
{"material": "amorphous SiO₂/largely crystalline HfO₂ with an oxide layer of 75% Zr and 25% La", "family": "dipole layers between amorphous silica and largely crystalline hafnia", "design": {"dopant": "La", "codopant": "Zr", "share": 75}, "added_cations_1e14_per_cm2": {"La": 1.81, "Zr": 5.44}, "method": "Learned potentials made this structure. NEP89 quenched the two films, and PET-MAD relaxed them, and then, with every mass set to 25 u, melted the middle of the stack at 5000 K, held it at 3200 K for 4.5 ps, cooled it to 1400 K in 9 ps and then to 100 K, and relaxed it. r²SCAN at 500 eV (PAW, Γ point, dipole correction) then relaxed it for up to 12 steps, towards 0.12 eV/Å. Atoms tagged 0 stayed where the potentials put them, and those tagged 2 moved as one body. The undoped stacks' and crystalline oxides' values were calculated beforehand in the DFT code, with the same PAW files. A threshold shift is the vacuum step of a blank, which is the same stack with a layer of HfO₂, less this stack's.", "check_against_measurements": "This method missed its check: for six elements, differences between mean shifts were 0.32 V off, where 0.25 was allowed and predicting no change gives 0.44. That supports a large change's direction, and not its size. The other quantities are unchecked. No measured shift was compared for Zr.", "limits": "There is no silicon channel, gate metal or fixed charge, and the layer was put at the interface by hand. The potentials have no explicit long-range electrostatics. PET-MAD's energies favour large dipoles more than r²SCAN's do, so it probably exaggerates differences between layers. The slab's free faces can set its gap. The melt's height is fixed by an assumed volume for each oxide, which the added thickness mostly repeats.", "note": "This is one small glass. Its step scatters from glass to glass by 0.6 to 1.2 V, depending on the layer, so only the mean of many is a prediction. A state's shares are as the DFT code divides it among the atoms, and another division would give other shares.", "zero_of_the_shifts": "The blank only adds HfO₂ to HfO₂, which should shift nothing, yet its vacuum step lies 0.26 ± 0.05 V from that of the stack with no layer, for an unknown cause. So the zero of these shifts is unsure by about that much, and those from the blank were mostly more negative than the measured ones. This layer's mean shift is negative from the blank and positive from the stack with no layer, so the calculation doesn't show which way it moves a threshold.", "threshold_shift_of_all_cells_V": {"mean": -0.254, "standard_error": 0.067, "cells": 128, "mean_from_the_stack_with_no_layer": 0.01}, "r2SCAN": {"vacuum_step_hafnia_less_silica_eV": -2.427, "slab_gap_eV": 4.0, "highest_filled_state_shares": {"Si": 0.01, "O": 0.95, "Hf": 0.01, "Zr": 0.01, "La": 0.0}, "lowest_empty_state_shares": {"Si": 0.0, "O": 0.39, "Hf": 0.6, "Zr": 0.0, "La": 0.0}, "threshold_shift_V": 1.054, "largest_force_left_eV_per_angstrom": 0.1, "dopants": {"La": {"effective_coordination_number": 5.03, "oxygen_bond_angstrom": 2.392, "share_of_its_oxygens_on_Si": 0.2, "share_of_its_oxygens_on_Hf": 0.4}, "Zr": {"effective_coordination_number": 4.89, "oxygen_bond_angstrom": 2.053, "share_of_its_oxygens_on_Si": 0.26, "share_of_its_oxygens_on_Hf": 0.48}}, "Si_O_Si_bridges": 42, "oxygens_on_one_Si": 12, "O_O_bonds": 0}, "structure_from_the_learned_potentials": {"cell_angstrom": [10.5, 10.5, 29.0], "elements": "Si Si Si O Si O Si O O O O Si Si Si Si O O Si O Si Si O O Si O Si O O Si O O Si O Si O Si Si O Si Si Si O O O O O O O O Si O O O O Si O O O O O O O O O O O O O O O O O O Hf Hf O O O O O O O O O Hf O O O O O O O O Hf O O O Hf O Hf O O Hf O Hf Hf Hf O O O Hf O O Hf Hf O O Hf O O Hf Hf O O O Hf Hf O O Hf Hf O Hf O O O O Hf Hf O O Hf O O O O Zr O O O Zr La O Zr O O O Zr O O O O O La Zr O Zr", "tags": "10111100011101110101110110100110100001000111000001010100100100000101011121111211211122212221211122121122112222222211222211212111121121211212122111111111111111111111111", "positions_angstrom": [[3.788, 5.328, 10.888], [4.583, 10.281, 6.056], [5.486, 7.583, 11.075], [7.907, 9.791, 15.192], [7.502, 1.464, 12.098], [8.236, 4.025, 10.018], [7.96, 3.932, 8.442], [3.571, 0.845, 5.298], [2.392, 4.998, 7.56], [10.215, 0.568, 13.897], [5.81, 7.02, 9.567], [8.386, 6.955, 11.851], [2.43, 1.911, 5.815], [9.741, 3.718, 16.427], [5.179, 2.674, 10.461], [3.105, 0.578, 9.804], [4.439, 0.126, 7.659], [1.235, 4.125, 12.353], [9.932, 1.533, 7.315], [8.914, 4.067, 11.478], [9.643, 10.492, 10.758], [2.64, 4.464, 11.614], [4.771, 2.489, 8.837], [0.824, 1.091, 12.899], [4.82, 9.065, 11.194], [3.667, 1.329, 8.461], [3.186, 6.096, 9.599], [2.744, 3.464, 5.387], [8.448, 7.494, 6.613], [8.381, 0.062, 11.816], [10.137, 2.17, 16.464], [3.612, 7.319, 6.343], [6.604, 1.93, 10.788], [7.721, 10.218, 5.875], [0.664, 5.128, 5.694], [2.115, 6.365, 8.392], [6.062, 6.389, 8.082], [8.516, 2.724, 12.303], [2.249, 4.91, 5.936], [8.604, 1.15, 8.168], [9.87, 1.815, 5.711], [5.028, 4.28, 10.633], [10.131, 9.102, 10.092], [8.886, 6.868, 10.301], [9.361, 3.34, 5.373], [0.924, 1.578, 5.246], [7.606, 2.42, 7.983], [9.434, 7.773, 7.891], [8.337, 8.736, 5.573], [9.956, 7.636, 9.388], [4.711, 6.505, 7.222], [4.289, 1.96, 11.64], [7.852, 10.403, 7.487], [6.379, 6.766, 14.763], [9.651, 4.77, 6.117], [9.295, 4.494, 7.69], [0.786, 6.733, 9.238], [6.132, 10.405, 5.53], [3.072, 6.178, 5.287], [9.339, 7.933, 12.711], [4.128, 8.732, 5.757], [7.008, 7.414, 7.307], [8.808, 6.131, 5.783], [6.715, 4.896, 8.071], [2.352, 7.602, 7.353], [0.514, 4.766, 16.399], [8.712, 0.802, 5.131], [2.154, 0.102, 13.086], [2.51, 1.845, 7.442], [9.076, 0.981, 9.642], [8.408, 5.383, 12.308], [0.953, 5.233, 13.444], [8.693, 1.615, 23.795], [3.267, 6.801, 19.698], [3.183, 10.231, 19.721], [9.914, 6.904, 18.226], [4.68, 6.884, 18.149], [8.663, 3.366, 21.841], [7.086, 0.216, 18.566], [2.425, 1.355, 16.121], [1.008, 8.601, 23.869], [2.046, 9.888, 17.79], [7.236, 6.674, 17.892], [2.053, 8.519, 20.014], [4.817, 5.103, 22.325], [8.696, 8.607, 23.805], [8.66, 10.354, 21.849], [5.764, 4.919, 16.539], [5.937, 3.356, 22.029], [3.447, 1.608, 23.807], [8.666, 6.865, 21.839], [3.237, 8.088, 15.445], [0.693, 6.859, 22.04], [0.698, 8.523, 18.526], [0.843, 9.04, 15.183], [9.902, 5.115, 20.2], [3.448, 8.598, 23.795], [7.407, 6.856, 23.421], [9.408, 1.676, 20.117], [10.073, 5.111, 22.326], [9.335, 7.288, 15.388], [4.369, 10.233, 14.091], [7.401, 3.361, 23.421], [3.414, 6.837, 21.847], [8.494, 6.861, 19.665], [5.878, 5.01, 18.537], [10.073, 8.606, 22.338], [3.407, 10.36, 21.85], [3.408, 3.347, 21.841], [3.446, 5.094, 23.801], [10.073, 1.609, 22.333], [1.006, 1.609, 23.863], [1.003, 5.109, 23.859], [7.404, 10.358, 23.429], [8.536, 3.52, 19.778], [3.385, 5.439, 15.43], [0.685, 3.359, 22.043], [2.158, 10.354, 23.438], [6.257, 8.604, 23.853], [0.686, 10.356, 22.055], [8.699, 10.293, 19.678], [3.015, 3.227, 19.724], [6.252, 5.107, 23.85], [4.607, 8.539, 20.159], [8.693, 5.115, 23.792], [0.665, 5.183, 18.471], [3.679, 0.12, 11.66], [7.418, 8.558, 19.755], [4.54, 1.619, 20.165], [2.156, 6.85, 23.432], [5.609, 1.57, 18.318], [2.1, 5.097, 19.942], [4.816, 1.608, 22.331], [4.558, 10.302, 18.293], [6.254, 1.614, 23.854], [2.005, 1.359, 19.628], [4.442, 6.526, 11.778], [4.824, 8.602, 22.328], [5.873, 8.715, 18.421], [5.932, 10.358, 22.044], [9.896, 8.598, 20.191], [2.157, 3.355, 23.43], [5.939, 6.853, 22.03], [4.579, 5.108, 20.14], [0.425, 0.744, 11.366], [5.584, 1.58, 16.299], [2.637, 9.976, 15.19], [5.707, 8.835, 16.446], [1.531, 3.289, 18.268], [6.889, 7.568, 11.879], [7.836, 6.144, 15.877], [1.276, 6.602, 15.113], [7.337, 5.222, 19.995], [9.478, 9.171, 14.305], [8.555, 4.289, 15.523], [4.292, 3.327, 18.132], [1.371, 2.619, 13.038], [6.115, 0.06, 15.044], [6.641, 1.156, 13.412], [9.327, 4.069, 18.014], [1.909, 6.823, 18.046], [0.021, 4.059, 11.276], [6.852, 3.098, 18.778], [3.944, 3.35, 15.752], [4.769, 6.854, 15.913], [10.062, 10.26, 18.196], [1.048, 1.311, 17.637]]}, "structure_after_r2SCAN": {"cell_angstrom": [10.5, 10.5, 29.0], "elements": "Si Si Si O Si O Si O O O O Si Si Si Si O O Si O Si Si O O Si O Si O O Si O O Si O Si O Si Si O Si Si Si O O O O O O O O Si O O O O Si O O O O O O O O O O O O O O O O O O Hf Hf O O O O O O O O O Hf O O O O O O O O Hf O O O Hf O Hf O O Hf O Hf Hf Hf O O O Hf O O Hf Hf O O Hf O O Hf Hf O O O Hf Hf O O Hf Hf O Hf O O O O Hf Hf O O Hf O O O O Zr O O O Zr La O Zr O O O Zr O O O O O La Zr O Zr", "tags": "10111100011101110101110110100110100001000111000001010100100100000101011121111211211122212221211122121122112222222211222211212111121121211212122111111111111111111111111", "positions_angstrom": [[3.836, 5.308, 10.834], [4.583, 10.281, 6.056], [5.517, 7.55, 11.067], [8.044, 9.728, 15.112], [7.565, 1.445, 12.011], [8.214, 4.035, 10.017], [7.96, 3.932, 8.442], [3.571, 0.845, 5.298], [2.392, 4.998, 7.56], [10.291, 0.492, 13.814], [5.825, 6.984, 9.572], [8.416, 6.92, 11.814], [2.43, 1.911, 5.815], [9.934, 3.575, 16.186], [5.22, 2.67, 10.437], [3.148, 0.595, 9.825], [4.439, 0.126, 7.659], [1.281, 4.072, 12.215], [9.932, 1.533, 7.315], [8.958, 4.048, 11.435], [9.684, 10.474, 10.713], [2.694, 4.376, 11.49], [4.771, 2.489, 8.837], [0.886, 1.057, 12.827], [4.884, 9.038, 11.15], [3.667, 1.329, 8.461], [3.211, 6.116, 9.586], [2.744, 3.464, 5.387], [8.448, 7.494, 6.613], [8.421, 0.032, 11.764], [10.335, 2.032, 16.24], [3.612, 7.319, 6.343], [6.646, 1.9, 10.718], [7.721, 10.218, 5.875], [0.664, 5.128, 5.694], [2.115, 6.365, 8.392], [6.062, 6.389, 8.082], [8.572, 2.698, 12.253], [2.249, 4.91, 5.936], [8.604, 1.15, 8.168], [9.87, 1.815, 5.711], [5.1, 4.282, 10.612], [10.158, 9.079, 10.066], [8.882, 6.839, 10.263], [9.361, 3.34, 5.373], [0.924, 1.578, 5.246], [7.606, 2.42, 7.983], [9.434, 7.773, 7.891], [8.337, 8.736, 5.573], [9.963, 7.616, 9.373], [4.711, 6.505, 7.222], [4.371, 1.971, 11.658], [7.852, 10.403, 7.487], [6.562, 6.672, 14.552], [9.651, 4.77, 6.117], [9.295, 4.494, 7.69], [0.795, 6.716, 9.248], [6.132, 10.405, 5.53], [3.072, 6.178, 5.287], [9.398, 7.91, 12.628], [4.128, 8.732, 5.757], [7.008, 7.414, 7.307], [8.808, 6.131, 5.783], [6.715, 4.896, 8.071], [2.352, 7.602, 7.353], [0.71, 4.616, 16.176], [8.712, 0.802, 5.131], [2.227, 0.093, 13.031], [2.51, 1.845, 7.442], [9.099, 0.985, 9.636], [8.486, 5.357, 12.304], [1.008, 5.22, 13.262], [8.869, 1.469, 23.546], [3.447, 6.661, 19.443], [3.354, 10.089, 19.476], [10.111, 6.763, 17.994], [4.863, 6.744, 17.908], [8.839, 3.219, 21.592], [7.256, 0.086, 18.352], [2.629, 1.272, 15.946], [1.184, 8.455, 23.62], [2.247, 9.76, 17.555], [7.433, 6.515, 17.651], [2.23, 8.375, 19.766], [4.993, 4.957, 22.076], [8.872, 8.461, 23.556], [8.836, 10.208, 21.6], [5.957, 4.799, 16.292], [6.113, 3.21, 21.78], [3.623, 1.461, 23.558], [8.842, 6.719, 21.591], [3.409, 7.966, 15.191], [0.869, 6.713, 21.791], [0.878, 8.388, 18.267], [0.986, 8.967, 15.112], [10.087, 4.96, 19.957], [3.624, 8.452, 23.546], [7.583, 6.71, 23.172], [9.598, 1.531, 19.875], [10.249, 4.965, 22.078], [9.489, 7.187, 15.258], [4.474, 10.161, 13.884], [7.577, 3.214, 23.172], [3.59, 6.69, 21.598], [8.68, 6.713, 19.407], [6.067, 4.859, 18.295], [10.249, 8.46, 22.089], [3.583, 10.214, 21.602], [3.584, 3.201, 21.592], [3.622, 4.948, 23.552], [10.25, 1.462, 22.084], [1.182, 1.463, 23.615], [1.18, 4.963, 23.61], [7.58, 10.212, 23.18], [8.723, 3.374, 19.524], [3.566, 5.3, 15.163], [0.861, 3.212, 21.794], [2.334, 10.208, 23.19], [6.434, 8.458, 23.604], [0.862, 10.21, 21.806], [8.882, 10.153, 19.424], [3.206, 3.098, 19.481], [6.428, 4.961, 23.602], [4.791, 8.397, 19.917], [8.87, 4.969, 23.543], [0.855, 5.042, 18.235], [3.79, 0.108, 11.66], [7.61, 8.41, 19.494], [4.721, 1.49, 19.933], [2.332, 6.704, 23.183], [5.78, 1.447, 18.096], [2.288, 4.97, 19.706], [4.992, 1.462, 22.082], [4.74, 10.172, 18.067], [6.43, 1.467, 23.605], [2.198, 1.217, 19.404], [4.46, 6.496, 11.77], [5.0, 8.456, 22.08], [6.049, 8.588, 18.191], [6.108, 10.211, 21.796], [10.082, 8.456, 19.943], [2.333, 3.208, 23.181], [6.115, 6.707, 21.782], [4.766, 4.965, 19.896], [0.48, 0.721, 11.299], [5.738, 1.442, 16.096], [2.786, 9.862, 15.062], [5.827, 8.697, 16.223], [1.697, 3.149, 18.074], [6.917, 7.521, 11.876], [8.012, 5.976, 15.637], [1.444, 6.514, 14.94], [7.522, 5.074, 19.753], [9.61, 9.09, 14.232], [8.744, 4.121, 15.276], [4.483, 3.198, 17.893], [1.394, 2.597, 12.962], [6.246, -0.068, 14.856], [6.698, 1.147, 13.324], [9.509, 3.934, 17.769], [2.105, 6.684, 17.792], [0.054, 4.007, 11.159], [7.044, 2.955, 18.533], [4.159, 3.208, 15.417], [4.939, 6.726, 15.673], [10.252, 10.124, 17.965], [1.224, 1.195, 17.424]]}, "run_times": ["melt and quench of 2 cells with the learned potential PET-MAD, 64 runs (167 atoms): 2,457 to 5,868 s each on 4 vCPUs (AMD EPYC, Intel Xeon).", "r²SCAN relaxation, 128 runs (167 atoms): 83 to 925 s each on 16 vCPUs (AMD EPYC, Intel Xeon).", "HSE06 single point, 4 runs (167 atoms): 431 to 597 s each on 16 vCPUs (AMD EPYC)."]}